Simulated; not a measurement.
{"formula": "NiPd2Sb6", "space_group": "P-31m", "property": "optical response and colour of a metal", "method": {"name": "r²SCAN", "program": "dft", "known_error": "In our tests on 21 metals, its reflectance near 633 nm missed the measured one by 4 percentage points in the median, but by 19 to 28 in copper, TiN and AuAl₂, and in an earlier test by 38 in VN."}, "notes": ["The spectrum is that of independent particles, without local fields or spin–orbit coupling. The free electrons' damping isn't calculated, but taken as 0.1 eV. The transitions between bands are smeared by 0.1 eV, and their lifetimes, which would smooth peaks and dips, are left out.", "A reflectance is a flat surface's at normal incidence, and the colour is that of its mirror reflection in daylight. They and ε are means over polarisations. The film is free-standing and has that mean ε, and the sunlight is AM1.5G. The sphere is far smaller than the wavelength, and a value for a range is a mean over photon energy.", "The lowest plasmon is taken as the first energy at which ε₁ rises through zero with an ε₂ under 2, or under 5 if that zero is sharp. The strongest peak of energy loss can lie far higher. Over 8 eV ε₁ often grazes zero, so the plasmon can be many eV wide, and another zero could have counted. Its energy hasn't been tested against measurement."], "structure": {"cell": {"a": 6.684, "c": 5.39}, "sites": [["Ni", "1a", 0, 0, 0], ["Pd", "2d", "1/3", "2/3", 0.5], ["Sb", "6k", 0.3517, 0, 0.2079]], "relaxed_in": "r²SCAN", "starting_structure": "a calculated one from the Alexandria database"}, "values": {"unscreened_plasma_energy_of_free_electrons_eV": 3.9, "least_unscreened_plasma_energy_over_polarisations_eV": 3.78, "polarisation_of_plasmon_and_onset": "none, as they are those of the mean ε", "lowest_plasmon_eV": 16.18, "interband_onset_eV": null, "reflectance_percent": {"450 nm": 63, "550 nm": 64, "633 nm": 66, "650 nm": 66}, "permittivity_at_633_nm": {"ε1": -10, "ε2": 26}, "interband_ε2": {"0.5 eV": 89, "0.75 eV": 56, "1 eV": 49, "1.25 eV": 46, "1.5 eV": 42, "2 eV": 25, "3 eV": 16, "5 eV": 4.9}, "plasmonic_quality_−ε1/ε2_at_633_nm": 0.4, "colour_CIELAB": {"L*": 84, "a*": -1, "b*": 1, "C*": 1}, "sunlight_absorbed_by_an_opaque_piece_percent": 33, "daylight_through_a_10_nm_film_percent": 17, "width_of_hyperbolic_range_eV": 0.0, "absorption_of_a_small_sphere_in_water_um2_per_um3": {"400 to 700 nm": 12, "700 to 1350 nm": 3.4}, "mean_interband_ε2_from_800_to_2500_nm": 53}, "ground_state": {"method": "r²SCAN", "program": "dft", "energy_above_hull_meV_per_atom": 73, "magnetic_order": "none"}, "notes_on_the_results": {"notes": ["The free electrons' plasma energy is 3.90 eV (3.8 across c and 4.1 along c). The mean ε₁ first rises through zero at 1.00 eV, but with an ε₂ of 51 that is too damped to count as a plasmon. The lowest zero that is sharp, or has little loss, is the plasmon at 16.18 eV.", "Up to 8 eV, the mean ε₂ of the transitions between bands has a local peak of 5.6 at 6.0 eV. It is already over 1 at 0.3 eV, the lowest energy that is looked at, so no onset is given. A clear window, in which it stays under 1 just above the plasmon, is looked for only where the plasmon lies under 5 eV.", "At 633 nm, by axis, ε is −16 + 27i across c and 1.3 + 24i along c. Depending on the polarisation, it reflects 71% across c and 56% along c, a contrast of 15 points.", "The absorption of a small sphere of it in water has no strong, clear peak between 0.5 and 5 eV, but rises to 111 μm² per μm³ by 5 eV. The sphere's plasmon needs ε₁ near −3.5 and a small ε₂.", "From 1.88 eV to 2.30 eV, ε₁ is negative for one polarisation and positive for another, and that is the widest of several such stretches. But to count as hyperbolic it has to be larger in size than ε₂ in both, and no such range is 0.05 eV wide. Within that stretch it comes nearest at 2.12 eV, where ε is −13 + 23i across c and 3.8 + 25i along c."]}, "run_times": {"this_property": ["r²SCAN single point with independent-particle optics (9 atoms, 324 k-points, 147 bands, k·p interpolation between the k-points): 48 s on 4 vCPUs (AMD EPYC)."]}}